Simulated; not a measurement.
{"formula": "Ba3SiO5", "space_group": "I4/mcm", "property": "infrared spectrum", "method": {"name": "r²SCAN, from the harmonic vibrations at Γ and the Born charges", "program": "dft", "known_error": "In our tests of r²SCAN on 200 measured infrared and Raman lines of 41 crystals, half of the frequencies were within 1.6% and nine in ten within 7%, soft ones worst, but no intensity was compared with a measurement."}, "notes": ["By symmetry, the optical modes are 3A1g + 2B1g + 4B2g + 6Eg, seen in Raman spectra alone; 5A2u + 8Eu, seen in infrared spectra alone; and 2A1u + 3A2g + 3B1u + B2u, seen in neither.", "The lines are at their harmonic, transverse frequencies. Stability away from Γ wasn't calculated. Only some are described one by one, mostly the strongest. Intensities are areas, averaged over directions and for a mole of the formula as it's written. A relative one has the largest as 100, and is null where symmetry forbids the line. Brackets give the direction of the field that is absorbed. Only the main shares of the kinetic energy are given. A line with no motion named may still stretch bonds.", "The remaining notes are on the crystal's structure and ground state.", "The gap in r²SCAN is typically 20 to 30% too narrow, by our tests."], "structure": {"cell": {"a": 7.299, "c": 11.274}, "sites": [["Ba", "4a", 0, 0, 0.25], ["Ba", "8h", 0.1825, 0.6825, 0], ["Si", "4b", 0, 0.5, 0.25], ["O", "4c", 0, 0, 0], ["O", "16l", 0.1272, 0.6272, 0.3373]], "relaxed_in": "r²SCAN", "starting_structure": "a measured one from the Crystallography Open Database"}, "values": {"infrared_active_lines": 13, "strongest_line_cm-1": 875, "its_intensity_km_per_mol": 1579, "total_intensity_km_per_mol": 6045, "highest_polar_longitudinal_frequency_cm-1": 953, "lines": [{"frequency_cm-1": 43, "symmetry": "Eg", "relative_intensity": null, "raman_active": true, "kinetic_energy": "Ba 91%"}, {"frequency_cm-1": 85, "symmetry": "A2u (∥ c)", "relative_intensity": 22, "raman_active": false, "kinetic_energy": "Ba 65%, O 33%"}, {"frequency_cm-1": 128, "symmetry": "Eu (⊥ c)", "relative_intensity": 18, "raman_active": false, "kinetic_energy": "Ba 77%, O 17%"}, {"frequency_cm-1": 141, "symmetry": "Eu (⊥ c)", "relative_intensity": 60, "raman_active": false, "kinetic_energy": "O 44%, Ba 44%"}, {"frequency_cm-1": 165, "symmetry": "A2u (∥ c)", "relative_intensity": 40, "raman_active": false, "kinetic_energy": "O 48%, Ba 48%"}, {"frequency_cm-1": 247, "symmetry": "Eu (⊥ c)", "relative_intensity": 42, "raman_active": false, "kinetic_energy": "O 98%"}, {"frequency_cm-1": 493, "symmetry": "Eu (⊥ c)", "relative_intensity": 16, "raman_active": false, "kinetic_energy": "O 70%, Si 30%", "motion": "bends SiO₄ groups"}, {"frequency_cm-1": 875, "symmetry": "Eu (⊥ c)", "relative_intensity": 100, "raman_active": false, "kinetic_energy": "O 57%, Si 43%", "motion": "stretches Si–O antisymmetrically"}, {"frequency_cm-1": 892, "symmetry": "A2u (∥ c)", "relative_intensity": 66, "raman_active": false, "kinetic_energy": "O 53%, Si 47%", "motion": "stretches Si–O antisymmetrically"}, {"frequency_cm-1": 898, "symmetry": "B2g", "relative_intensity": null, "raman_active": true, "kinetic_energy": "O 53%, Si 47%", "motion": "stretches Si–O antisymmetrically"}], "all_absorbing_lines_cm-1": [73, 85, 118, 128, 141, 165, 174, 247, 339, 493, 495, 875, 892], "their_relative_intensities": [7, 22, 0, 18, 60, 40, 0, 42, 5, 16, 7, 100, 66]}, "ground_state": {"method": "r²SCAN", "program": "dft", "energy_above_hull_meV_per_atom": 0, "magnetic_order": "none"}, "notes_on_the_results": {"notes": ["The Born charges, as means over directions and each element's atoms, are 2.73 for Ba, 2.91 for Si and −2.22 for O."]}, "run_times": {"this_property": ["r²SCAN DFPT Γ-point phonons, permittivity and Born charges with their ground state (18 atoms, 32 k-points, 64-point k-mesh for the field's response in a reduced basis): 3.0 min on 16 vCPUs (AMD EPYC)."]}}